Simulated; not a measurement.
{"step": "Ru(Me-amd)* + O* → Ru(CH3NC(CH3)NCH2)* + OH*", "abbreviations": {"Me-amd": "N,N'-dimethylacetamidinate, C4H9N2"}, "face": "Ru(10-15)", "about": "Part of a network of reactions for the thermal atomic layer deposition of Ru on itself. The slab was cut from the crystal at rev-vdW-DF2's lattice (a = 2.711, c = 4.276 Å), and is 7.2 Å thick, with its lowest 50% of atoms held. It has narrow (0001) terraces, between steps of both close-packed sorts. In rev-vdW-DF2's tests of this slab with Cl, CO and an adatom, a finer k-mesh than the energies' moved an energy of adsorption by up to 0.01 eV (0.6%), a wider cell (where the site was the same) by 0.01 eV (0.6%), and more held layers by 0.13 eV (7.0%), where the percentages are of those energies' mean size.", "method": "Plane-wave PAW DFT in our DFT code. rev-vdW-DF2 made the structures and vibrations, from starts that learned potentials proposed, and r²SCAN+rVV10, optB88-vdW and RPBE are single points on those structures. optB88-vdW is close kin to rev-vdW-DF2, so their agreement shows little, and RPBE has no dispersion, so it binds large fragments too weakly. A star marks what is adsorbed. Each fragment is alone in its cell on a clean face, where a film that grows is crowded and rough. Energies are electronic, with no zero-point energy unless they say so. The slab is Ru80, with its lowest 40 atoms held, in a cell of 1.35 nm² by 25 Å, with a dipole correction. Its k-mesh is 2×2 shifted for structures and 3×3 for energies, which are extrapolated from a Gaussian smearing of 0.2 eV. Each energy had a search for lower electronic states. rev-vdW-DF2's also tested for a magnet, and the other methods have spin only where it found one. Wavenumbers are with the slab held still, so by the reduced mass the stretch of a bond to one of its atoms is too low, by up to about half where that atom is much the lighter. Reactants and products are each at their lowest found, and apart, from runs that aren't among those timed here. Atoms count as bonded within 1.22 times the sum of their covalent radii plus 0.1 Å, and hollows of different stacking aren't told apart.", "search": "The learned potential PET-MAD began 18 scans and 40 guesses with the bonds half made, and refined the lowest, which it also tried at 24 other places. Another learned potential climbed from 32 copies of the lowest tops. DFT tried 4 of the lowest paths, and a lower one may exist. Moves between sites and conformers are taken to be faster than the step. One calculator jumped between all these structures, which is the likely cause of any warning on its trajectory's energy.", "known_errors": ["Against 15 barriers of small molecules on Ru, Rh, Ir and NiAl, derived from measurements (three are those of functionals that match molecular beams, one of them RPBE), the mean absolute error was 0.41 eV (46% of the mean size) in rev-vdW-DF2, 0.50 (55%) in r²SCAN+rVV10, 0.35 (39%) in optB88-vdW and 0.16 (18%) in RPBE. On average rev-vdW-DF2 put the 7 from the gas 0.56 eV (77%) too low, the 5 splittings on the surface 0.29 eV (31%) too low and the 3 recombinations 0.28 eV (22%) too high. In rev-vdW-DF2, 29 differences between them of over 0.2 eV (0.87 on average) were 58% off, and 86% had the right sign. So rev-vdW-DF2 missed our pass mark (0.2 eV and 25%, with differences under 50% off and 85% right in sign). RPBE met it. Trends between faces are barely tested. No measured case had a halogen, a precursor or a large ligand, or was on Mo or a silicide.", "In all 26 whole reactions that were checked against tabulated enthalpies (of metal halides, carbonyls and RuO₄), all four methods put the way from the gaseous precursor to the film too far uphill, by a mean 1.6 to 1.9 eV a molecule (47% to 57% of the mean size). Their spread doesn't show this error, and how it's shared among the steps is unknown.", "A random 162 steps were searched again on PET-MAD alone, about three times as hard and from another seed. In rev-vdW-DF2 its top was over 0.1 eV lower (about 14% of a typical barrier) in 24, and that much higher in 11. Only 10 of the lower ones were converged saddles that lead to the products, and those were at most 0.5 eV lower.", "As a test of the program alone, VASP made r²SCAN+rVV10 single points on the same structures for 1099 steps of smaller fragments without spin. Its barriers differed from our DFT code's by a mean 0.004 eV (0.6% of their mean size), and by at most 0.03."], "outcome": "The top is a saddle that was converged on DFT's forces, with a negative curvature along its mode. DFT relaxations from its two sides gave the structures before and after it. Those could stop at 0.05 eV/Å, so either may be a shelf and no true minimum.", "top_above_the_reactants_eV": {"rev-vdW-DF2": 1.58, "r²SCAN+rVV10": 1.64, "optB88-vdW": 1.63, "RPBE": 1.44, "range": "0.20 eV, 13% of their mean size (0.06 eV without RPBE)"}, "reaction_energy_eV": {"rev-vdW-DF2": 0.11, "r²SCAN+rVV10": 0.12, "optB88-vdW": 0.13, "RPBE": -0.07, "range": "0.20 eV, 186% of their mean size (0.02 eV without RPBE)", "signs": "differ, but only by RPBE's"}, "rates": {"about": "By transition-state theory, at kT/h over the highest in free energy of the top and the two sides, with no tunnelling, diffusion or count of equivalent paths. Where two fragments meet, a constant is per site, and is to be multiplied by both coverages. The adsorbate's atoms vibrate harmonically on a rigid slab, with imaginary modes and those under 50 cm⁻¹ raised to that, which understates the entropy of what is loosely bound.", "°C": [200, 300, 400], "forward": {"rev-vdW-DF2_zero_point_change_to_the_top_eV": -0.16, "rev-vdW-DF2_prefactor_over_the_top_at_300_°C_per_s": "4.1e+12", "log10_rate_constant_per_s": {"rev-vdW-DF2": [-2.5, 0.1, 2.0], "r²SCAN+rVV10": [-3.2, -0.4, 1.6], "optB88-vdW": [-3.1, -0.3, 1.7], "RPBE": [-1.1, 1.3, 3.1], "range": [2.1, 1.7, 1.5], "range_without_RPBE": [0.7, 0.5, 0.4]}}, "backward": {"rev-vdW-DF2_zero_point_change_to_the_top_eV": -0.11, "rev-vdW-DF2_prefactor_over_the_top_at_300_°C_per_s": "3.2e+12", "log10_rate_constant_per_s": {"rev-vdW-DF2": [-1.9, 0.6, 2.4], "r²SCAN+rVV10": [-2.5, 0.1, 2.0], "optB88-vdW": [-2.2, 0.3, 2.2], "RPBE": [-2.4, 0.2, 2.0], "range": [0.6, 0.5, 0.4], "range_without_RPBE": [0.6, 0.5, 0.4]}}}, "in_rev-vdW-DF2": {"apart": {"Ru(Me-amd)*": "Ru to 5 Ru; N to 1 Ru (×2)", "O*": "O to 2 Ru", "Ru(CH3NC(CH3)NCH2)*": "Ru to 5 Ru; C to 1 Ru; N to 1 Ru", "OH*": "O to 2 Ru"}, "along_the_path": {"before": {"eV_against_the_top_on_the_structures_mesh": -1.25, "parting_C2–H4_Å": 1.1, "forming_H4–O17_Å": 3.51, "bonded": "Ru to 5 Ru; N to 1 Ru; O to 2 Ru"}, "top": {"eV_against_the_top_on_the_structures_mesh": 0.0, "parting_C2–H4_Å": 1.42, "forming_H4–O17_Å": 1.29, "bonded": "Ru to 5 Ru; C to 1 Ru; H to 1 Ru; N to 1 Ru; O to 2 Ru"}, "after": {"eV_against_the_top_on_the_structures_mesh": -1.06, "parting_C2–H4_Å": 2.67, "forming_H4–O17_Å": 0.97, "bonded": "Ru to 5 Ru; C to 1 Ru; N to 1 Ru; O to 2 Ru"}}, "at_the_top": {"bonds_to_the_slab_Å": {"Ru1–Ru(s)": [2.48, 2.52, 2.59, 2.64, 2.65], "C2–Ru(s)": [2.37], "H4–Ru(s)": [1.85], "N6–Ru(s)": [2.06], "O17–Ru(s)": [1.91, 2.14]}, "own_bonds_Å": {"C2–N6": 1.44, "N6–C7": 1.34, "C7–C8": 1.5, "Ru1–N12": 2.01, "C7–N12": 1.34, "N12–C13": 1.46}, "bader_charge_e": -0.86, "bader_charges_e": {"Ru1": 0.22, "C2": 0.11, "N6": -1.1, "C7": 1.02, "C8": 0.02, "N12": -1.09, "C13": 0.33, "O17": -0.93}, "work_function_eV": {"clean": 4.87, "with_it": 3.9}, "d_band_centre_of_the_bonded_atoms_when_clean_eV": -1.41, "largest_move_of_a_slab_atom_Å": 0.16, "wavenumbers_cm-1": "1457i 38 71 83 111 123 127 160 165 183 205 225 238 297 314 342 372 428 518 537 540 601 687 818 930 965 1003 1030 1068 1091 1121 1156 1165 1350 1366 1394 1404 1411 1431 1444 1451 1461 1611 2895 2908 2946 2974 2978 2983 3020 3054", "structure_Å": "Ru1 0.00 0.00 0.55; C2 3.13 -2.85 2.14; H3 2.95 -3.29 3.14; H4 2.76 -4.17 1.78; H5 4.21 -2.67 2.03; N6 2.35 -1.67 1.90; C7 1.57 -1.12 2.84; C8 1.75 -1.46 4.30; H9 2.79 -1.70 4.52; H10 1.13 -2.33 4.57; H11 1.44 -0.62 4.93; N12 0.61 -0.26 2.45; C13 -0.17 0.50 3.42; H14 -0.75 -0.16 4.08; H15 -0.89 1.12 2.87; H16 0.46 1.17 4.02; O17 2.45 -5.34 1.35; Ru(s) -0.19 1.44 -1.52; Ru(s) 0.13 -1.40 -1.48; Ru(s) -2.26 -0.23 -0.69; Ru(s) 1.98 1.62 -0.13; Ru(s) 2.29 -1.15 -0.09; Ru(s) 2.72 -3.72 -0.02; Ru(s) 2.98 -6.53 -0.05"}}, "run_times": ["a search for a fragment's poses with the learned potential PET-MAD (96 atoms): 1,435 s on 16 vCPUs (Intel Xeon).", "a search for a step's saddles with the learned potential PET-MAD (97 atoms): 3,097 s on 16 vCPUs (Intel Xeon).", "rev-vdW-DF2 search for a saddle and its ends in our DFT code, with the learned potential PET-MAD choosing the steps, 2 runs (97 atoms): 1,470 to 2,816 s each on 16 vCPUs (AMD EPYC, Intel Xeon).", "rev-vdW-DF2 relaxation of a slab in our DFT code (80 atoms): 45 s on 16 vCPUs (AMD EPYC).", "rev-vdW-DF2 single point on a slab in our DFT code, with a search for lower electronic states, 3 runs (80 to 97 atoms): 31 to 551 s each on 16 vCPUs (AMD EPYC).", "r²SCAN+rVV10 single point on a slab in our DFT code, with a search for lower electronic states, 2 runs (80 to 97 atoms): 170 to 251 s each on 16 vCPUs (AMD EPYC).", "optB88-vdW single point on a slab in our DFT code, with a search for lower electronic states, 2 runs (80 to 97 atoms): 45 to 77 s each on 16 vCPUs (AMD EPYC).", "RPBE single point on a slab in our DFT code, with a search for lower electronic states, 2 runs (80 to 97 atoms): 39 to 57 s each on 16 vCPUs (AMD EPYC).", "searches for saddles and their ends with a learned potential, and not DFT (97 atoms): 50 s on one shared H100.", "rev-vdW-DF2 force constants of an adsorbate by finite differences in our DFT code, 3 runs (97 atoms): 780 to 1,476 s each on 16 vCPUs (AMD EPYC, Intel Xeon)."]}